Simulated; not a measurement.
{"formula": "Bi2FeAlO6", "space_group": "R3", "property": "Bader charges", "method": {"name": "r²SCAN+U (U = 2.5 eV on Fe), with Bader's analysis of the density", "program": "our DFT code", "known_error": "In our tests on over 100 crystals, our DFT code's and VASP's mean charges of an element differed by 0.01 e in the median, and by about 0.3 e at most, in perchlorates, where our DFT code's match a calculation with all the electrons."}, "notes": ["A Bader charge is not an oxidation state: in a salt it's usually smaller, and in an alloy it also counts how the atoms share the space.", "Our own script averages the atoms' charges, and gives any maximum of the density on a bond between two like atoms of a non-metal or metalloid to those atoms.", "The values leave out spin–orbit coupling.", "The remaining notes are on the crystal's structure and ground state.", "In our tests on oxides, the gap in r²SCAN with a U missed measured ones by 0.5 eV on average, and was about as often too wide as too narrow.", "r²SCAN+U can choose the wrong magnetic order, or give one to a crystal that really has none."], "structure": {"cell": {"a": 5.488, "c": 13.665}, "sites": [["Bi", "3a", 0, 0, 0], ["Bi", "3a", 0, 0, 0.4974], ["Fe", "3a", 0, 0, 0.2234], ["Al", "3a", 0, 0, 0.7188], ["O", "9b", 0.1143, 0.7755, 0.7861], ["O", "9b", 0.124, 0.3573, 0.2907]], "relaxed_in": "r²SCAN+U (U = 2.5 eV on Fe)", "starting_structure": "a calculated one from the Open Quantum Materials Database"}, "values": {"mean_charges_e": {"Bi": 1.95, "Fe": 1.92, "Al": 2.59, "O": -1.4}, "mean_basin_volumes_Å3": {"Bi": 17.2, "Fe": 7.5, "Al": 3.3, "O": 12.3}}, "ground_state": {"method": "r²SCAN+U", "program": "our DFT code", "energy_above_hull_meV_per_atom": 45, "magnetic_order": "antiferromagnetic"}, "run_times": {"this_property": ["Our DFT code, r²SCAN+U single point with Bader charges (20 atoms, 200 k-points, spin-polarised): 93 s on 16 vCPUs (AMD EPYC)."]}}